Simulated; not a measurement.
{"formula": "MgMnHfS4", "space_group": "Imma", "property": "magnetic ordering temperature, exchange couplings and magnons", "method": {"name": "r²SCAN fit to collinear orders' energies, with a classical Monte Carlo", "program": "The DFT code and UppASD 6.0.2", "known_error": "On insulators in our tests, it came within a quarter of the measured ordering temperature for 8 of 17, and was mostly too high."}, "notes": ["The couplings are from the energies of collinear orders, with the relaxed crystal held. 14 runs were made, in cells of up to 28 atoms. The k-meshes have 32 to 72 points.", "The magnons are from linear spin-wave theory without anisotropy.", "The Curie–Weiss temperature is much rougher than an ordering temperature, and can have the wrong sign where couplings compete.", "A coupling's neighbours are the number of such pairs that an atom of its first site has, on average.", "With the same couplings, quantum spins S would have mean-field and Curie–Weiss temperatures (S + 1)/S times as large as these classical ones.", "For Cr, Mn, Fe and Ni, r²SCAN's couplings are about 1.2 to 2.2 times too strong (judging by Alaei et al., arXiv:2504.15764). Classical spins order too low, which partly hides that in the temperature.", "The values leave out spin–orbit coupling.", "The remaining notes are on the crystal's structure and ground state.", "r²SCAN can choose the wrong magnetic order, or give one to a crystal that really has none."], "caution": "Some of these results are doubtful; see the notes after them.", "values": {"neel_temperature_K": 40, "mean_field_temperature_K": 55, "curie_weiss_temperature_K": -82, "model_keeps_the_order": true, "magnon_bandwidth_meV": 5.9, "fastest_magnon_speed_km_per_s": 4.2, "slowest_magnon_speed_km_per_s": 2.9, "mean_spins_with_what_they_induce_μB": {"Mn": 5.0}, "chief_couplings": [{"pair": "Mn–Mn", "distance_Å": 3.72, "neighbours": 2, "spins": "opposed", "J_meV": -3.23}, {"pair": "Mn–Mn", "distance_Å": 6.55, "neighbours": 4, "spins": "parallel", "J_meV": -0.5}, {"pair": "Mn–Mn", "distance_Å": 7.43, "neighbours": 2, "spins": "parallel", "J_meV": -0.74}, {"pair": "Mn–Mn", "distance_Å": 7.53, "neighbours": 4, "spins": "opposed", "J_meV": -2.34}, {"pair": "Mn–Mn", "distance_Å": 7.53, "neighbours": 4, "spins": "opposed", "J_meV": -0.49}]}, "structure": {"cell": {"a": 7.431, "b": 7.496, "c": 10.738}, "sites": [["Mg", "4e", 0, 0.25, 0.6403], ["Mn", "4c", 0.25, 0.25, 0.25], ["Hf", "4a", 0, 0, 0], ["S", "8h", 0, 0.0189, 0.2354], ["S", "8i", 0.2361, 0.25, 0.0016]], "relaxed_in": "r²SCAN", "starting_structure": "a calculated one from the Alexandria database"}, "ground_state": {"method": "r²SCAN", "program": "dft", "energy_above_hull_meV_per_atom": 44, "magnetic_order": "antiferromagnetic"}, "notes_on_the_results": {"notes": ["They are fitted to E = −Σ J e·e over pairs of unit vectors, so a positive J favours parallel spins. There are 6 couplings, out to 7.5 Å, which take in those of longer bonds. Of the couplings, 1 is too small to tell from none, and taken as none. The fit misses the energies by 0.56 meV per spin, where those energies span 18 meV per spin. So large a misfit could hide weak couplings that matter, so the results are rough.", "All of one atom's couplings add up to: Mn +14.3 meV. In such a sum each counts as positive where it favours this order. In the model, parallel spins lie 18 meV per spin above this order, with the structure held.", "In the model this order is stable against every small turn, so no spiral, canting or other order lies lower.", "The remaining notes are on the crystal's structure and ground state.", "Without a U, the gap in r²SCAN of a compound with moments on an open d shell can be several times too narrow."]}, "run_times": {"this_property": ["r²SCAN single point, 13 runs (spin-polarised): from 10 s (14 atoms, 72 k-points) to 25 s (28 atoms, 32 k-points) on 16 vCPUs (AMD EPYC), summing to 3.8 min.", "r²SCAN single point (14 atoms, 72 k-points, spin-polarised): 20 s on 4 vCPUs (AMD EPYC).", "UppASD, classical Heisenberg Monte Carlo temperature scan with the model's ground state and spin waves (4 spins and 32 couplings per cell, supercells of some thousands of spins): 21 s on 16 vCPUs (AMD EPYC).", "Together these used 68 vCPU-minutes."]}}